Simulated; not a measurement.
{"fragment": "AlH3(N(CH3)3)", "formula": "AlC3H12N", "covered_by": "Ir*, 16 in the cell, or 15.6 a nm²", "face": "IrAl(110)", "about": "Part of a network of reactions for the thermal atomic layer deposition of IrAl on itself. The slab was cut from the crystal at rev-vdW-DF2's lattice (a = 3.006 Å), and is 6.5 Å thick, with its lowest 50% of atoms held and Al and Ir outermost. In rev-vdW-DF2 it had the lowest surface energy, by only 1 to 3%, of 8 endings of 5 low-index faces that aren't polar, each in its smallest cell, at chemical potentials midway between those of the film's equilibria with its two neighbouring solids. In rev-vdW-DF2's tests of this slab with Cl, CO and an adatom, a finer k-mesh than the energies' moved an energy of adsorption by up to 0.04 eV (2.2%), a wider cell (where the site was the same) by 0.02 eV (1.0%), and more held layers by 0.08 eV (4.1%), where the percentages are of those energies' mean size.", "method": "Plane-wave PAW DFT in our DFT code. rev-vdW-DF2 made the structures and vibrations, from starts that learned potentials proposed, and r²SCAN+rVV10, optB88-vdW and RPBE are single points on those structures. optB88-vdW is close kin to rev-vdW-DF2, so their agreement shows little. RPBE has no dispersion, so it binds large fragments too weakly, to the slab and to each other. A star marks what is adsorbed. Energies are electronic, with no zero-point energy unless they say so. PET-MAD ran with D3 dispersion. The slab is Al32Ir32, with its lowest 32 atoms held, in a cell of 1.02 nm² by 27.5 Å, with a dipole correction. Its k-mesh is 2×2 shifted for structures and 3×3 for energies, which are extrapolated from a Gaussian smearing of 0.2 eV. Each energy had a search for lower electronic states. rev-vdW-DF2's also tested for a magnet, and the other methods have spin only where it found one. In a bond or a structure the slab's atoms are marked (s) and the layer's (l), and z is from the slab's highest atom under the layer alone. Atoms count as bonded within 1.22 times the sum of their covalent radii plus 0.1 Å, and hollows of different stacking aren't told apart. Wavenumbers are with the slab held still, so by the reduced mass the stretch of a bond to one of its atoms is too low, by up to about half where that atom is much the lighter. The layer is held still too, so the stretch of a heavy atom's bond to one of its light atoms can be several times too low. The layer serves as the surface. Its atoms stay near their places in the lowest arrangement found in which all touch the slab, and none of the slab's moves by over about 1.8 Å. Each energy is taken against that layer alone. Whatever the equation names is added to the whole layer. Whether such a layer would form, or last at a process's temperature, isn't tested here.", "the_layer_alone_in_rev-vdW-DF2": {"copies_by_their_bonds": {"Ir to 1 Al and 2 Ir": 4, "Ir to 2 Al and 2 Ir": 4, "Ir to 2 Al and 1 Ir": 4, "Ir to 1 Al and 1 Ir": 4}, "contacts_of_bonding_length_between_copies": {"Ir–Ir": 44}}, "known_errors": ["Against 9 binding energies of H, O and small molecules on Ru, Rh and Ir, derived from measurements, the mean absolute error was 0.33 eV (29% of the mean size) in rev-vdW-DF2, 0.49 (43%) in r²SCAN+rVV10, 0.33 (29%) in optB88-vdW and 0.29 (25%) in RPBE. In rev-vdW-DF2, all of them were too strong. RPBE's error is mostly that of NH₃ and two alkanes, which it binds too weakly or not at all. In rev-vdW-DF2, 7 differences between them of over 0.2 eV (0.61 on average) were 25% off, and 100% had the right sign. So rev-vdW-DF2 missed our pass mark (0.2 eV and 25%, with differences under 50% off and 85% right in sign). Trends between faces are barely tested. No measured case had a halogen, a precursor or a large ligand, or was on Mo or a compound.", "In all 26 whole reactions that were checked against tabulated enthalpies (of metal halides, carbonyls and RuO₄), all four methods put the way from the gaseous precursor to the film too far uphill, by a mean 1.6 to 1.9 eV a molecule (47% to 57% of the mean size). Their spread doesn't show this error, and how it's shared among the steps is unknown.", "That check is of clean faces. Among spectators only two values were checked, water's binding among O on Ru and CO's barrier to burning among O on Rh (with 0.44 of a layer, against the measured 0.5), and the mean absolute error was 0.18 eV (20% of the mean size) in rev-vdW-DF2, 0.33 (37%) in r²SCAN+rVV10, 0.18 (21%) in optB88-vdW and 0.27 (30%) in RPBE. These are too few for a pass.", "A lower arrangement may exist. A fragment that is no step's reactant has seldom had such a start.", "Of 161 random states and tops on covered faces, a search twice as long from another seed found one lower by over 0.1 eV for 29 (18%), by 1.12 eV at most, and only a higher one for 25. It found one for 1 of the 2 that had none.", "In 14 random cases with no spin in the narrower cells, VASP's r²SCAN+rVV10 gave the saddles' heights over their two ends within 0.008 eV of this program's on average (1.0% of their mean size), and 0.04 eV at worst."], "search": "The learned potential PET-MAD relaxed 112 starts, and then 96 changes to the lowest. The starts brought the free molecule down onto the layer, and as that could bond its centre to the surface, 72 more were docked. Another learned potential relaxed the lowest again, with more starts. DFT relaxed 4 of the proposed structures.", "reaction": "AlH3(N(CH3)3)(g) → AlH3(N(CH3)3)*", "its_energy_eV": {"covered": {"rev-vdW-DF2": -4.03, "r²SCAN+rVV10": -4.73, "optB88-vdW": -3.87, "RPBE": -2.92, "range": "1.81 eV, 47% of their mean size (0.86 eV without RPBE)", "signs": "agree"}}, "in_rev-vdW-DF2": {"bonded": "Al to 3 Ir; H to 1 Ir (×3)", "bonds_to_the_slab_Å": {"Al1–Ir(l)": [2.35, 2.4, 2.44], "H15–Ir(l)": [1.62], "H16–Ir(l)": [1.7], "H17–Ir(l)": [1.64]}, "own_bonds_Å": {"Al1–N6": 1.98, "C2–N6": 1.49, "N6–C7": 1.49, "N6–C11": 1.49, "Al1–H16": 1.81, "Al1–H17": 1.96}, "bader_charge_e": 1.35, "bader_charges_e": {"Al1": 2.23, "C2": 0.27, "N6": -1.16, "C7": 0.28, "C11": 0.27}, "work_function_eV": {"the_layer_alone": 5.6, "with_it": 2.84}, "wavenumbers_cm-1": "42 49 56 159 169 182 227 262 276 278 299 314 357 409 410 423 467 524 570 693 800 970 975 1036 1039 1086 1087 1222 1224 1229 1396 1396 1427 1433 1435 1436 1454 1456 1465 1659 1927 2016 2934 2938 2941 3018 3019 3020 3042 3044 3045", "structure_Å": "Al1 0.00 0.00 3.90; C2 -1.46 0.85 6.17; H3 -2.30 0.27 5.75; H4 -1.45 1.84 5.71; H5 -1.58 0.94 7.27; N6 -0.18 0.15 5.87; C7 -0.19 -1.22 6.47; H8 -0.28 -1.14 7.57; H9 -1.03 -1.79 6.07; H10 0.75 -1.73 6.21; C11 0.97 0.93 6.40; H12 1.91 0.42 6.14; H13 0.97 1.93 5.94; H14 0.89 1.03 7.49; H15 -0.01 2.07 3.80; H16 1.52 -0.98 3.87; H17 -1.53 -1.22 3.84; Ir(l) -1.40 -1.00 2.22; Ir(l) 0.05 1.65 2.23; Ir(l) 1.41 -1.01 2.18"}, "notes": ["So that value says nothing of the layer's effect, and isn't given."], "doubts": ["Some of these results are doubtful; see the notes after them."], "notes_on_the_results": {"doubts": ["In rev-vdW-DF2 2 of 4 starts of AlH3(N(CH3)3)* didn't stay as they were. The lowest of those became AlH2(N(CH3)3)* + H*, 0.23 eV below the given state, which may be short-lived.", "On PET-MAD 65 of 112 starts of AlH3(N(CH3)3)* broke up, so it may split as it lands. Its state is only the lowest that stayed whole."]}, "run_times": ["a search for a fragment's layers with the learned potential PET-MAD (84 atoms): 1,103 s on 16 vCPUs (AMD EPYC).", "anneals by molecular dynamics, and relaxations with a learned potential, and not DFT (80 atoms): 140 s on one shared H100.", "relaxations with a learned potential, and not DFT, 2 runs (80 to 97 atoms): 1 to 19 s each on one shared H100.", "rev-vdW-DF2 relaxation of a slab in our DFT code, 7 runs (80 to 97 atoms): 86 to 310 s each on 16 vCPUs (AMD EPYC).", "rev-vdW-DF2 single point on a slab in our DFT code, with a search for lower electronic states, 4 runs (80 to 97 atoms): 33 to 814 s each on 16 vCPUs (AMD EPYC, Intel Xeon).", "a search for a fragment's poses with the learned potential PET-MAD (97 atoms): 1,596 s on 16 vCPUs (Intel Xeon).", "r²SCAN+rVV10 single point on a slab in our DFT code, with a search for lower electronic states, 2 runs (80 to 97 atoms): 196 to 634 s each on 16 vCPUs (Intel Xeon).", "optB88-vdW single point on a slab in our DFT code, with a search for lower electronic states, 2 runs (80 to 97 atoms): 58 to 67 s each on 16 vCPUs (AMD EPYC, Intel Xeon).", "RPBE single point on a slab in our DFT code, with a search for lower electronic states, 2 runs (80 to 97 atoms): 55 s each on 16 vCPUs (AMD EPYC, Intel Xeon).", "rev-vdW-DF2 force constants of an adsorbate by finite differences in our DFT code, 3 runs (97 atoms): 385 to 999 s each on 16 vCPUs (AMD EPYC, Intel Xeon)."]}